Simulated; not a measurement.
{"formula": "Li5NbO5", "space_group": "C2/m", "property": "point defect", "of": {"defect": "Li vacancy", "site": ["Li", "2a", 0, 0, 0]}, "method": {"name": "r²SCAN supercell at one k-point, searched from several starting structures in PBEsol, corrected for its size, and set against HSE06's band edges", "program": "VASP 6.6.1, with our DFT code for the band edges and the permittivity, and pydefect 0.10.1 for the correction", "known_error": "This sort of defect wasn't checked systematically, but donors' levels deeper than 0.1 eV were 0.4 eV from measured ones on average, and anion vacancies' 0.6 eV, and localised holes were up to 0.8 eV too deep; formation energies were 0.5 eV off for Schottky and Frenkel pairs, nearly all in halides, and a like calculation of neutral oxygen vacancies was 0.8 eV off."}, "notes": ["Its structure at a charge of +1 isn't described here, and may differ by bonds that are broken or made. Only the nearest neighbours are listed, so longer bonds may be left out. In such a compound of Nb, HSE06's gap may be too wide as well as too narrow, and the levels' depths err with it. The edges' error also passes into the formation energies of charged states, and of those with a shallow or localised carrier.", "The remaining notes are on the crystal's structure and ground state.", "In a wide-gap oxide of Ti, V, Nb, Ta, Mo or W, the gap in r²SCAN is typically 0 to 15% below the measured edge of absorption, by our tests."], "caution": "Some of these results are doubtful; see the notes after them.", "values": {"host_band_gap_eV": 4.63, "stable_charges": null, "transition_levels": [{"charges": "+2/+1", "above_valence_band_eV": null, "below_conduction_band_eV": null}, {"charges": "+1/0", "above_valence_band_eV": null, "below_conduction_band_eV": null}, {"charges": "0/-1", "above_valence_band_eV": 1.32, "below_conduction_band_eV": 3.3, "kind": "hole localised at the defect"}], "formation_energy_with_fermi_level_at_valence_band_top_eV": {"+2": 0.34, "+1": null, "0": 1.63, "-1": 2.96}, "formation_energy_with_fermi_level_in_mid_gap_eV": 0.64, "growth_for_these_energies": {"favours_the_defect": "most", "chemical_potentials_from_elements_at_0_K_eV": {"Li": -2.42}, "in_equilibrium_with": ["the phases into which the crystal would decompose, in its place", "O₂ gas at 1000 K and 1 bar", "solid Li₂O from the Materials Project"]}, "opposite_growth": {"chemical_potentials_from_elements_at_0_K_eV": {"Li": -0.59}, "in_equilibrium_with": ["the phases into which the crystal would decompose, in its place", "solid Li₂O from the Materials Project", "solid Li₈Nb₂O₉ from the Materials Project", "solid LiNbO₂ from the Materials Project"], "adds_to_formation_energy_eV": 1.84}, "unpaired_electrons": {"+2": 1, "+1": 0, "0": 1, "-1": 0}, "capture_of_a_carrier": {"charge_before": 0, "captures": "electron", "zero_phonon_line_eV": 3.3, "relaxation_energy_eV": 1.4, "mean_phonon_energy_meV": 63, "huang_rhys_factor": 22.2, "classical_barrier_to_nonradiative_capture_eV": 0.65, "emission_peak_if_radiative_eV": 1.9, "emission_width_at_300_K_eV": 0.76}}, "structure": {"cell": {"a": 9.673, "b": 4.01, "c": 5.788, "beta": 108.77}, "sites": [["Li", "2a", 0, 0, 0], ["Li", "4i", 0.2875, 0, 0.1555], ["Li", "4i", 0.3091, 0, 0.6384], ["Nb", "2c", 0, 0, 0.5], ["O", "2d", 0, 0.5, 0.5], ["O", "4i", 0.1462, 0, 0.3263], ["O", "4i", 0.1576, 0, 0.8179]], "relaxed_in": "r²SCAN", "starting_structure": "a calculated one from the Materials Project"}, "ground_state": {"method": "r²SCAN", "program": "our DFT code", "energy_above_hull_meV_per_atom": 10, "magnetic_order": "none"}, "notes_on_the_results": {"notes": ["Charges from +3 to −1 were calculated, in a supercell of 88 atoms whose images lie 9.7 Å apart. There, at one mean-value k-point, away from Γ, VASP relaxed 17 defect structures with PBEsol, and then, with r²SCAN, the best at each charge that the defect held. A relaxation stops, often at its first step in the second functional, once it is predicted to gain under 4 meV more in the first or 8 meV in the second, and that gain is counted. One that runs out of steps may have up to 50 meV left. The size correction (after Kumagai and Oba) uses a static permittivity taken as 13 to over 200 by axis. In our DFT code's perturbation theory with r²SCAN a polar vibration is too near zero in frequency to fix the permittivity, and that vibration is taken as real and very soft. Of three sites it is on the one that is lowest at a charge of −1, by 0.04 and 0.40 eV in PBEsol. Its other charges were started only there, and on another site its levels may differ.", "Aligned by the mean electrostatic potential, HSE06's valence-band top lies 0.75 eV below r²SCAN's, and its conduction-band bottom 0.34 eV above r²SCAN's, whose gap is 3.54 eV with the supercell's settings. Unless it is said below, a deep level stays put while those edges move, so its depth changes by that edge's shift.", "The charges' crossing (+2/−1) lies 0.87 eV above the valence-band top. At the level (0/−1) the hole is localised on a single O (one with 5 Li and 1 Nb neighbours). Its energy is taken from the orbital that it empties, in the distorted cell with that orbital filled, since r²SCAN would spread it out, and moves with the valence-band top from r²SCAN to HSE06.", "At a charge of −1, its 4 nearest O (at first 1.96 to 2.11 Å away) move about 0.15 Å outwards. At a charge of +2, with one unpaired electron and 84% of the atoms' spin on two O, one O atom nearby moves 1.8 Å towards the site, and then has 1 O at 1.36 Å. At a charge of 0 the defect has the localised hole. 72% of its orbital is on one O, with 11% on another O nearby. The first O's 5 bonds to Li, of 1.92 to 2.09 Å, lengthen by between 0.01 and 0.31 Å, and its bond to Nb, of 2.05 Å, lengthens by 0.18 Å.", "These energies put the crystal 10 meV per atom above its competing phases of other formulas, which is within the functional's error, so it is taken as level with them, which narrows the chemical potentials' range or fixes them.", "At a charge of 0 the defect can capture an electron from the conduction-band bottom, which frees 3.30 eV. The atoms then move, by 2.0 amu^½ Å in mass-weighted distance, and give 1.40 eV to phonons, so the emission peaks at 1.90 eV. Of that relaxation, 0.50 eV is the correction for the cell's size, mostly for the ions' polarisation beyond it. The motion and its forces are only those within the cell. By the forces that set off that motion, the phonons' mean energy is 63 meV, and so the Huang–Rhys factor is 22. That makes the band 0.70 eV wide at half its height in the cold, and 0.76 eV at 300 K. The two states' parabolas cross 0.65 eV up, which is the classical barrier to capture without light. Any error in HSE06's gap passes into these energies. Stiff modes rule the phonons' mean energy, so the Huang–Rhys factor is a lower bound. In our tests in GaN, this method's emission peaks were 0.15 to 0.9 eV too low.", "The closed shell at a charge of +1 came out unstable beside a stable open one, from whose structure it wasn't started. So a lower form or spin of it may have been missed, and its energy and levels aren't settled. Whether the perfect crystal traps a hole as deeply isn't known.", "These numbers aren't settled, and are only for information. The charges that came out stable are +2, 0 and −1. With the Fermi level at the valence-band top, the formation energy came out at 1.30 eV at a charge of +1. Counted from the valence-band top, the runs put the level (+2/0) at 0.65 eV.", "O₂ is taken as no richer than at 1000 K and 1 bar, and all else is at 0 K. With the Fermi level less than 1.67 eV below the conduction-band bottom its energy is below zero, so it would form until it had pushed the Fermi level back.", "The remaining notes are on the crystal's structure and ground state.", "Learned potentials relaxed some other structures of this formula and put them higher, and DFT didn't calculate them, so one may still be lower."]}, "run_times": {"this_property": ["Our DFT code, r²SCAN single point (11 atoms, 100 k-points): 3 s on 4 vCPUs (AMD EPYC 9R45).", "Our DFT code, HSE06 single point with band energies (11 atoms, 50 k-points, bands at 5 k-points): 28 s on 16 vCPUs (Intel Xeon).", "Our DFT code, r²SCAN single point with band energies (11 atoms, 240 k-points, bands at 4 k-points): 12 s on 4 vCPUs (Intel Xeon).", "Our DFT code, r²SCAN DFPT Γ-point phonons, permittivity and Born charges with their ground state (11 atoms, 100 k-points, further k-points of its own for the field's response): 17 s on 16 vCPUs (AMD EPYC).", "pydefect, finite-size charge corrections, 26 runs: 2 to 5 s each on 4 vCPUs (AMD EPYC), summing to 91 s.", "Its runs, timed or not, include those on the perfect crystal, and any on an element, but not those behind its hull of competing phases."]}}